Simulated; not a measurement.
{"formula": "Y6Sb3AsSe2", "space_group": "C2/m", "property": "relaxed structure and formation energy", "method": {"name": "r²SCAN+rVV10", "program": "dft"}, "notes": ["A learned potential took the relaxation's first steps, and DFT finished it. No distortion of lower symmetry was looked for, except any that an order of spins or orbitals brings, so the crystal may be unstable against one.", "The values with spin–orbit coupling rest on a further run, with no atom moved. All the others leave it out.", "The hull is built from a list of measured and predicted phases of these elements, in the same method. Most of those were relaxed by a learned potential and then loosely by DFT, which in a few left the potential's cell as it was.", "In our tests the cohesive energies of 22 transition metals missed by 0.4 eV per atom on average, and a compound carries its elements' errors in proportion.", "The states at the Fermi level are averaged over about 0.1 eV.", "A label such as Y1 counts that element's sites, in the structure's order.", "The formation energy is relative to hcp Y (ferromagnetic in r²SCAN+rVV10, unlike the real metal; the moments lower that metal by about 40 meV per Y atom), rhombohedral Sb, grey As and trigonal Se.", "Our list of phases has no other structure of this formula, so none was compared."], "values": {"formation_energy_eV_per_atom": -1.707, "energy_above_hull_meV_per_atom": 17, "cohesive_energy_eV_per_atom": 5.28, "band_gap_eV": 0.0, "states_at_fermi_level_per_eV_per_atom": 0.28, "unenhanced_sommerfeld_coefficient_mJ_per_K2_per_mol_of_atoms": 0.66, "density_g_per_cm3": 5.87, "volume_Å3_per_atom": 26.68, "magnetic_order": "none", "formation_energy_with_spin_orbit_eV_per_atom": -1.708, "band_gap_with_spin_orbit_eV": 0.0, "states_at_fermi_level_with_spin_orbit_per_eV_per_atom": 0.28, "dimensions_of_bonding": 3, "is_polar": false, "nearest_neighbours_Å": {"Y–As": 2.9, "Y–Se": 2.96, "Y–Sb": 3.02}, "neighbours": {"Y1": "1 As at 2.91 Å, 2 Se at 2.96 Å and 3 Sb (2 at 3.03 and 1 at 3.07 Å)", "Y2": "1 As at 2.90 Å, 2 Se at 2.96 and 2.97 Å and 3 Sb (2 at 3.02 and 1 at 3.05 Å)", "Sb1": "6 Y (4 at 3.02 and 2 at 3.07 Å) [octahedron, angles 87 to 93°]", "Sb2": "6 Y (2 at 3.02, 2 at 3.03 and 2 at 3.05 Å) [octahedron, angles 86 to 93°]", "As": "6 Y (4 at 2.90 and 2 at 2.91 Å) [AsY₆ octahedron]", "Se": "6 Y (4 at 2.96 and 2 at 2.97 Å) [SeY₆ octahedron]"}, "lowest_mixture_of_other_formulas": [{"formula": "Y6Sb5Se", "space_group": "C2/m", "share_of_atoms": 0.6, "formation_energy_eV_per_atom": -1.53, "structure_is_from": "Alexandria"}, {"formula": "Y3AsSe2", "space_group": "Immm", "share_of_atoms": 0.2, "formation_energy_eV_per_atom": -2.027, "structure_is_from": "Alexandria"}, {"formula": "Y2AsSe", "space_group": "I4_1/amd", "share_of_atoms": 0.2, "formation_energy_eV_per_atom": -2.007, "structure_is_by_analogy": true}], "energy_above_that_mixture_meV_per_atom": 17}, "structure": {"cell": {"a": 7.318, "b": 12.677, "c": 7.319, "beta": 109.46}, "sites": [["Y", "4i", 0.2535, 0, 0.7399], ["Y", "8j", 0.2426, 0.3366, 0.7379], ["Sb", "2a", 0, 0, 0], ["Sb", "4g", 0, 0.3309, 0], ["As", "2d", 0, 0.5, 0.5], ["Se", "4h", 0, 0.166, 0.5]], "relaxed_in": "r²SCAN+rVV10", "before_relaxation": {"source": "a calculated one from the Alexandria database", "space_group": "C2/m", "cell": {"a": 7.354, "b": 12.752, "c": 7.357, "beta": 109.41}, "sites": [["Y", "4i", 0.2532, 0, 0.7396], ["Y", "8j", 0.2422, 0.3367, 0.7371], ["Sb", "2a", 0, 0, 0], ["Sb", "4g", 0, 0.3307, 0], ["As", "2d", 0, 0.5, 0.5], ["Se", "4h", 0, 0.166, 0.5]]}}, "notes_on_the_results": {"notes": ["Through its 1 As and 2 Se, each Y shares edges with 3 Y, and corners with 9 Y (Y–As/Se–Y 91 to 180°). That count leaves out Sb.", "No lower state came from starting with parallel spins."], "on_the_method": {"known_error": "On compounds with a large volume per atom in our tests, it missed measured formation enthalpies by 0.06 eV per atom and volumes by 1.7% on average. Its competing phases and elements may have used any of our builds. Put on one zero, their energies agreed within 0.13 meV per atom in nine of ten, but about one magnetic run in fifty ended in another state."}}, "run_times": {"relaxation_and_ground_state": ["The learned potential PET-MAD, first guess at the structure, which DFT may not use (12 atoms): 10 s on 4 vCPUs (Intel Xeon).", "r²SCAN+rVV10 single point (12 atoms, 30 k-points, spin-polarised): 24 s on 4 vCPUs (AMD EPYC).", "r²SCAN+rVV10 single point, 4 runs (12 atoms): from 9 s (108 k-points, light settings) to 18 s (288 k-points) on 16 vCPUs (AMD EPYC), summing to 52 s.", "r²SCAN+rVV10 relaxation (12 atoms, 5×5×5 k-mesh, 5 steps): 15 s on 16 vCPUs (AMD EPYC).", "r²SCAN+rVV10 single point with band energies (12 atoms, 135 k-points, bands at 241 k-points): 20 s on 16 vCPUs (AMD EPYC).", "r²SCAN+rVV10 single point with density of states (12 atoms, 4×4×4 k-mesh, 8×8×8 k-mesh for the density of states): 15 s on 16 vCPUs (AMD EPYC).", "r²SCAN+rVV10+SOC single point with density of states (12 atoms, 4×4×4 k-mesh, 8×8×8 k-mesh for the density of states): 48 s on 16 vCPUs (AMD EPYC).", "Together these used 42 vCPU-minutes."]}}